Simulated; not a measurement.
{"formula": "SiO2", "space_group": "R-3m", "property": "orbital make-up of the electronic states", "method": {"name": "r²SCAN, with Löwdin's projections of the states", "program": "our DFT code", "known_error": "In our tests on 61 crystals, our DFT code and VASP agreed within 0.05 eV on a centre and 1 point on a share nine times in ten, but another choice of orbitals often changes a share by 10 to 60% of itself, and typically moves a centre by 0.1 eV, or by 0.3 for an early metal's d and 0.7 for a metal's p."}, "notes": ["Our DFT code projects the states on free atoms' orbitals, made orthogonal by Löwdin's method, and our own script averages over energy, so counts and shares are approximate.", "A shell's centre is the mean energy of the middle 80% of its filled states, over all its element's atoms, and its marks are the means around their 10% and 90% points. Its count includes its share of the bonds, so a formally empty shell has one too.", "What a shell has below the lowest energy that is counted, as in the 2s bands of N, O and F, is left out, so its count can be short.", "Energies are from the valence-band top, and states are counted down to −12 eV. A shell may have gaps between its marks, so its centre is a mean and needn't be a level. Weight in a distant band can pull a mark far out, and the centre too.", "The shares of the highest filled and the lowest empty state are means over any states that are degenerate with them. Those within 0.3 eV can differ, since a flatter band nearby can outweigh that state.", "The remaining notes are on the crystal's structure and ground state.", "The gap in r²SCAN is typically 20 to 30% too narrow, by our tests."], "caution": "Some of these results are doubtful; see the notes after them.", "structure": {"cell": {"a": 13.601, "c": 14.837}, "sites": [["Si", "36i", 0.0001, 0.2287, 0.1043], ["O", "18f", 0.2624, 0, 0], ["O", "18g", 0.3527, 0, 0.5], ["O", "18h", 0.099, 0.901, 0.8788], ["O", "18h", 0.1201, 0.8799, 0.1304]], "relaxed_in": "r²SCAN", "starting_structure": "a calculated one from the Materials Project"}, "values": {"filled_shells": {"Si 3p": {"electrons_per_atom": 0.9, "centre_eV": -4.51, "lower_mark_eV": -6.8, "upper_mark_eV": -1.6}, "O 2p": {"electrons_per_atom": 5.2, "centre_eV": -2.68, "lower_mark_eV": -6.7, "upper_mark_eV": -0.4}}, "shares_within_0.3_eV_of_the_valence_band_top_percent": {"O 2p": 99, "the rest": 1}, "shares_within_0.3_eV_of_the_conduction_band_bottom_percent": {"Si 3p": 7, "O 2p": 4, "the rest": 89}, "shares_of_the_highest_filled_state_percent": {"O 2p": 99, "the rest": 1}, "shares_of_the_lowest_empty_state_percent": {"O 2p": 3, "Si 3p": 1, "the rest": 96}}, "ground_state": {"method": "r²SCAN", "program": "our DFT code", "energy_above_hull_meV_per_atom": 21, "magnetic_order": "none"}, "notes_on_the_results": {"notes": ["The rest of the states lies in shells that aren't named, such as most elements' outer s, or in no orbital, as between the atoms. At the conduction-band bottom it is so large that the named shells are a poor description.", "The remaining notes are on the crystal's structure and ground state.", "The crystal lies 21 meV per atom above another structure of this formula, a measured one (COD 9005017) in space group P3_221."]}, "run_times": {"this_property": ["Our DFT code, r²SCAN single point with density of states (36 atoms, 3×3×3 k-mesh, 6×6×6 k-mesh for the density of states): 40 s on 16 vCPUs (AMD EPYC)."]}}